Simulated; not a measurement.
{"property": "migration barrier, by several methods", "host": "In2O3", "host_structure": "bixbyite", "defect": "interstitial Ag", "charge": 1, "unpaired_electrons": 0, "definition": "The highest point of the lowest path that was found on which the guest can travel without end in at least one direction, counted from the defect's lowest form (a form is a relaxed local minimum), at a fixed charge and spin. As for diffusion in equilibrium, the path needn't pass through that form, though a guest that starts there has to get out of it first. The guest may take a host atom's site while that atom stays beside it (within 3.3 Å for the lowest form, unless the path has a lower one, and about 4.7 Å on the way, or 0.3 Å more in the larger cell). It leaves out the energy to form the defect, and any trapping at others. That path is r²SCAN's, for travel in all three dimensions. A rough first look in r²SCAN tried the charges +2, +1 and 0, and set aside 0, for which it had no lowest form that held its carriers. This one was taken as the lowest of the rest over part of the gap. It needn't be the stable one at a given Fermi level.", "in_every_method": "The structures are r²SCAN's, in fixed supercells on the host's r²SCAN lattice, and the other methods' values are at those. A method shares the doubts of those that it builds on. There is no zero-point, thermal or spin–orbit term, and the two functionals have no added dispersion term. The values are for supercells with no spin polarisation, and a state with opposite moments on two parts of the defect can be lower. A charged cell has a uniform background, and no correction, which would nearly cancel in a barrier.", "check_against_measurements": "The only measured barriers of interstitials in oxides were of H, Li and He in TiO₂, SnO₂ and In₂O₃. The methods agreed far better with each other than with those. The search can miss a lower form or path, which no later method would mend, and a measured barrier can include trapping or be along a harder direction.", "methods": [{"method": "r²SCAN", "program": "dft", "how": "Plane-wave PAW DFT, on the host's r²SCAN lattice, with the supercell fixed and all atoms free. Forms were relaxed from many starts and joined by climbing-image elastic bands, in r²SCAN at 420 eV, in 80 sites with one mean-value k-point. The search then went on from its low forms and hops in 320 sites with one mean-value k-point. In all it took 68 relaxations and 19 bands in r²SCAN. r²SCAN's barrier is from single points on the deciding structures, at 520 eV with 2×2×2 k-points. Those runs were made earlier, and aren't among the times below.", "known_error": "It missed 5 measured barriers in oxides by 0.42 eV on average (at worst 1.16 too low).", "barrier_eV": 1.25}, {"method": "HSE06", "program": "dft", "how": "r²SCAN's value, plus the change from r²SCAN to HSE06 in self-consistent single points, in 80 sites at 520 eV with one mean-value k-point.", "known_error": "It missed 5 measured barriers in oxides by 0.44 eV on average (at worst 1.17 too low).", "barrier_eV": 1.19}, {"method": "RPA+ on r²SCAN's orbitals", "program": "dft", "how": "r²SCAN's value, plus the change from r²SCAN to exact exchange with random-phase correlation and a local short-range correction, evaluated once on r²SCAN's orbitals. That is for the whole cell of 80 sites at 500 eV, without the cores' correlation, at the one k-point (½, ½, 0).", "known_error": "It missed 5 measured barriers in oxides by 0.47 eV on average (at worst 1.16 too low). Another k-point moved its change by up to 0.24 eV in a test with a small gap, and by 0.03 or less in four others.", "barrier_eV": 1.25, "each_run_with_its_scf": ["21.2 minutes on 32 vCPUs, with 21 GiB", "23.7 minutes on 32 vCPUs, with 21 GiB"]}, {"method": "RPA+ on HSE06's orbitals", "program": "dft", "how": "HSE06's value, plus the change from HSE06 to exact exchange with random-phase correlation and a local short-range correction, evaluated once on HSE06's orbitals. That is for the whole cell of 80 sites at 500 eV, without the cores' correlation, at the one k-point (½, ½, 0).", "known_error": "It missed 5 measured barriers in oxides by 0.47 eV on average (at worst 1.16 too low). Other k-points moved its change by up to 0.05 eV in five hops in Si and Ge.", "barrier_eV": 1.25, "each_run_with_its_scf": ["26.7 minutes on 32 vCPUs, with 30 GiB", "25.5 minutes on 32 vCPUs, with 30 GiB"]}, {"method": "CCSD(T) embedded in RPA+", "program": "dft", "how": "The value in RPA+ on HSE06's orbitals, plus the change when coupled cluster with singles, doubles and perturbative triples replaces it for a region around the defect, in the same cell and at the same k-point. It keeps about 8 to 11 virtual natural orbitals for each occupied one, with an MP2 correction for more. The rest of the crystal stays in RPA+.", "known_error": "It missed 5 measured barriers in oxides by 0.46 eV on average (at worst 1.13 too low). A larger region or more virtual orbitals moved it by up to 0.03 eV in five simple closed-shell hops.", "why_null": "It wasn't run, since a region of whole shells, with all the nearest neighbours of the atoms that change, would have over about 48 occupied orbitals, the limit that was set for these machines' memory.", "barrier_eV": null}], "structures": {"about": "r²SCAN's places in the smaller cell, in Å, of the atoms near the change, at the minimum and then at the saddle, where like atoms are paired by nearness. The saddle needn't lie beside the minimum, so the arrows needn't show a single hop, and an atom's periodic image may be nearer to the guest than the place that is shown.", "unit_cell_ang": [[10.157, 0.0, 0.0], [0.0, 10.157, 0.0], [0.0, 0.0, 10.157]], "supercell_ang": [[0.0, 10.157, 0.0], [10.157, 0.0, 0.0], [0.0, 0.0, -10.157]], "atoms": ["Ag 0.00 0.00 0.00 → 1.18 -1.36 -1.17", "O 0.08 -2.38 0.00 → -0.07 -2.37 0.18", "O 2.35 -0.46 0.02 → 2.43 -0.34 0.18", "O -0.01 0.08 -2.38 → -0.06 0.17 -2.39", "O 2.38 -2.77 -2.33 → 2.41 -2.88 -2.39", "O -2.39 0.00 0.09 → -2.33 -0.03 0.06", "O 0.02 2.35 -0.46 → -0.02 2.31 -0.38", "O -0.46 0.02 2.35 → -0.40 -0.01 2.32", "In 1.19 -1.34 -3.56 → 1.18 -1.36 -3.74", "In 1.63 1.32 -1.52 → 1.53 1.33 -1.41", "In 1.31 -1.52 1.64 → 1.18 -1.36 1.71", "In -1.52 1.64 1.32 → -1.36 1.51 1.18", "O -0.38 -2.72 -2.81 → -0.39 -2.71 -2.76", "O 2.77 0.01 -2.79 → 2.75 -0.01 -2.76", "In -1.52 -1.52 -1.52 → -1.52 -1.41 -1.39", "In 3.73 -1.36 -1.36 → 3.88 -1.31 -1.39", "In 0.86 -3.92 -1.37 → 0.83 -4.05 -1.41"]}, "run_times": ["r²SCAN single point, in the DFT code, 2 runs (81 atoms): 11 to 12 s each on 16 vCPUs (AMD EPYC).", "HSE06 single point, in the DFT code, 2 runs (81 atoms): 46 to 47 s each on 16 vCPUs (AMD EPYC).", "RPA+ single point on r²SCAN's orbitals, in the DFT code, 2 runs (81 atoms): 1,275 to 1,423 s each on 32 vCPUs (AMD EPYC).", "RPA+ single point on HSE06's orbitals, in the DFT code, 2 runs (81 atoms): 1,529 to 1,602 s each on 32 vCPUs (AMD EPYC)."]}